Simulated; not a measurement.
{"formula": "La2Pt7", "space_group": "R-3m", "property": "Bader charges", "method": {"name": "r²SCAN, with Bader's analysis of the density", "program": "our DFT code", "known_error": "In our tests on over 100 crystals, our DFT code's and VASP's mean charges of an element differed by 0.01 e in the median, and by about 0.3 e at most, in perchlorates, where our DFT code's match a calculation with all the electrons."}, "notes": ["Sites are numbered by element in the order of the structure's list, and are given only where an element's atoms differ by 0.05 e or more.", "A Bader charge is not an oxidation state: in a salt it's usually smaller, and in an alloy it also counts how the atoms share the space.", "Our own script averages the atoms' charges, and gives any maximum of the density on a bond between two like atoms of a non-metal or metalloid to those atoms.", "Electrons between the atoms, as in an electride, count as an atom's unless the density has a maximum there.", "The values leave out spin–orbit coupling."], "structure": {"cell": {"a": 5.462, "c": 39.988}, "sites": [["La", "6c", 0, 0, 0.3528], ["La", "6c", 0, 0, 0.45], ["Pt", "3a", 0, 0, 0], ["Pt", "6c", 0, 0, 0.1117], ["Pt", "6c", 0, 0, 0.222], ["Pt", "9d", 0.5, 0, 0.5], ["Pt", "18h", 0.1651, 0.8349, 0.7226]], "relaxed_in": "r²SCAN", "starting_structure": "a calculated one from the Alexandria database"}, "values": {"mean_charges_e": {"La": 1.69, "Pt": -0.48}, "charges_of_unlike_sites_e": {"La1": 1.61, "La2": 1.76, "Pt1": -0.66, "Pt2": -0.4, "Pt3": -0.41, "Pt4": -0.38, "Pt5": -0.55}, "mean_basin_volumes_Å3": {"La": 19.9, "Pt": 18.9}}, "ground_state": {"method": "r²SCAN", "program": "our DFT code", "energy_above_hull_meV_per_atom": 0, "magnetic_order": "none"}, "notes_on_the_results": {"notes": ["The remaining notes are on the crystal's structure and ground state.", "An estimate puts this formula's other structure higher. It rests on a stored DFT result in VASP's r²SCAN, shifted by a fit to the scale of our DFT code's r²SCAN. Only the shift depends on a structure that a learned potential relaxed."]}, "run_times": {"this_property": ["Our DFT code, r²SCAN single point with Bader charges (18 atoms, 338 k-points): 22 s on 16 vCPUs (AMD EPYC)."]}}